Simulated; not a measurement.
{"formula": "AgGaS2", "space_group": "Pna2_1", "property": "surface energy and band edges", "of": {"face": "(0 1 0)", "termination": "S, with AgGa at 0.12 Å beneath it as cut"}, "method": {"name": "r²SCAN on a slab, with HSE06 for the band edges that are marked so", "program": "dft", "known_error": "In our tests on ten faces, ionisation energies were on average 0.4 eV off in HSE06 and 0.8 in r²SCAN, and up to 1.1 and 1.7 too low (MgO), and seven faces' affinities 0.3 and 0.4 eV off on average, and up to 0.9 and 1.2; the surface energy is untested."}, "notes": ["The cut breaks 4.7 Ag–S (2.55 Å) and 4.7 Ga–S (2.28 Å) bonds per nm², for the two new faces together.", "The slab is bare and stoichiometric. A learned potential (PET-OMat) chose its cut and starting positions, from which r²SCAN relaxed it, with its middle held. A reconstruction may have been missed.", "The remaining notes are on the crystal's structure and ground state.", "r²SCAN puts Cu's and Ag's filled d levels too high, so such a compound's gap is typically 0.6 to 1.1 eV too narrow, and can close."], "values": {"surface_energy_J_per_m2": 0.43, "ionisation_energy_eV": 6.16, "electron_affinity_eV": 4.45, "ionisation_energy_hse06_eV": 6.62, "electron_affinity_hse06_eV": 4.24, "gap_at_face_eV": 1.71, "tensile_surface_stress_averaged_over_directions_N_per_m": 0.3, "outer_atoms_move_out_from_slab_middle_A": {"S": 0.36}}, "structure": {"cell": {"a": 6.631, "b": 8.043, "c": 6.478}, "sites": [["Ag", "4a", 0.0856, 0.1263, 0], ["Ga", "4a", 0.0689, 0.6261, 0.008], ["S", "4a", 0.0589, 0.6083, 0.6545], ["S", "4a", 0.1001, 0.1404, 0.6097]], "relaxed_in": "r²SCAN", "starting_structure": "a guess, made by putting other elements into another crystal's structure, and relaxing or resizing it with learned potentials", "slab": {"atoms": 48, "thickness_A": 24.1, "surface_cell": {"a": 6.48, "b": 6.63, "gamma": 90.0}}}, "ground_state": {"method": "r²SCAN", "program": "dft", "energy_above_hull_meV_per_atom": 0, "magnetic_order": "none"}, "notes_on_the_results": {"notes": ["Another cut of this face gives 0.42 J/m²."]}, "run_times": {"this_property": ["The learned potential PET-OMat, first guess at the structure, which DFT may not use (16 atoms): 10 s on 4 vCPUs (AMD EPYC).", "The learned potential PET-OMat, screening and relaxations of candidate slabs, 3 runs (at most 128 atoms): from 79 s (1 face) to 10 min (14 faces) on 16 vCPUs, summing to 13 min.", "r²SCAN relaxation in a fixed cell, 8 runs (cell with vacuum): from 17 s (32 atoms, 6 k-points, 5 steps) to 39 s (48 atoms, 6 k-points, 7 steps) on 16 vCPUs (AMD EPYC), summing to 3.6 min.", "r²SCAN single point, 13 runs: from 11 s (32 atoms, 12 k-points, cell with vacuum) to 12 min (96 atoms, 27 k-points, cell with vacuum) on 16 vCPUs, summing to 21 min.", "r²SCAN single point, 9 runs: from 18 s (16 atoms, 48 k-points) to 54 s (32 atoms, 8 k-points, cell with vacuum) on 4 vCPUs (AMD EPYC), summing to 4.1 min.", "r²SCAN single point with band energies, 4 runs (48 atoms, cell with vacuum): from 47 s (8 k-points, bands at 14 k-points) to 68 s (12 k-points, bands at 20 k-points) on 16 vCPUs (AMD EPYC), summing to 3.8 min.", "r²SCAN single point with band energies, 2 runs (16 atoms, bands at 1 k-point): 11 s (24 k-points) and 15 s (36 k-points) on 4 vCPUs (AMD EPYC).", "HSE06 single point with band energies (16 atoms, 36 k-points, bands at 1 k-point): 19 s on 16 vCPUs (AMD EPYC).", "HSE06 single point, 4 runs (32 atoms, 4 k-points, cell with vacuum): 30 to 47 s each on 16 vCPUs (AMD EPYC), summing to 2.5 min.", "Together these used 12 vCPU-hours.", "These runs were for 6 cuts of its faces together."]}}